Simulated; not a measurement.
{"material": "amorphous Al₇₇La₁₈Si₅ oxide", "nominal_atomic_percent": {"Al": 30.5, "La": 7.13, "O": 60.4, "Si": 1.98}, "how_its_cells_were_made": "The learned potential PET-MAD-S 1.6 cooled 6 melts of about 101 atoms (starting temperature 3200 to 3800 K) at 71 to 84 K/ps, with its pressure corrected to DFT's, to 45% of their starting temperature, and then to 300 K in a few ps. VASP, in r²SCAN+rVV10 without spin, then relaxed each glass's atoms and volume at 0 K. Springs kept the hot anions from pairing. So fast a quench leaves more disorder than a real glass has, and the composition may really crystallise or unmix.", "cell": "Number 1 of 6. One cell's values scatter about the glass's.", "atoms_in_the_cell": {"Al": 31, "La": 7, "O": 61, "Si": 2}, "structure": {"method": "A learned potential's quench, last relaxed in r²SCAN+rVV10 by our DFT code.", "cubic_cell_side_angstrom": 10.728, "positions_angstrom": {"Al": [[10.56, 3.81, 2.92], [8.13, 7.06, 1.97], [6.06, 7.25, 3.79], [6.32, 0.11, 3.36], [8.11, 8.38, 5.2], [3.66, 8.11, 10.35], [7.27, 6.36, 9.73], [10.56, 10.09, 6.11], [8.31, 1.39, 9.9], [3.35, 1.83, 9.55], [10.24, 7.84, 0.71], [8.09, 2.47, 2.13], [1.09, 2.27, 5.28], [6.57, 9.21, 9.04], [2.14, 6.05, 1.38], [9.39, 8.01, 7.9], [1.03, 4.04, 10.36], [5.09, 8.62, 6.35], [5.64, 4.11, 3.15], [0.93, 6.94, 9.26], [4.49, 1.67, 4.84], [4.76, 10.33, 0.54], [5.17, 6.02, 0.94], [7.72, 10.2, 0.94], [2.91, 0.28, 6.74], [1.77, 4.67, 7.23], [1.94, 9.79, 1.89], [9.02, 4.35, 0.03], [2.1, 8.2, 7.34], [3.65, 9.58, 4.1], [10.1, 2.96, 7.96]], "La": [[2.98, 2.58, 1.97], [0.6, 0.2, 10.04], [7.28, 0.71, 6.5], [7.93, 5.12, 5.26], [10.09, 0.11, 2.95], [0.14, 6.97, 4.31], [3.46, 5.83, 4.83]], "O": [[4.19, 1.22, 0.25], [3.62, 7.64, 6.67], [7.14, 2.15, 8.68], [10.46, 4.17, 1.14], [6.37, 7.67, 5.62], [6.29, 1.45, 4.62], [7.69, 0.76, 2.33], [4.5, 8.08, 3.91], [3.21, 9.46, 0.78], [0.77, 3.18, 6.88], [1.53, 9.79, 6.69], [6.02, 9.97, 1.69], [9.87, 9.14, 4.77], [0.94, 6.71, 0.3], [6.08, 9.65, 7.43], [1.45, 0.75, 1.76], [0.49, 7.51, 7.54], [7.76, 4.79, 9.09], [5.76, 5.5, 4.24], [7.93, 7.23, 3.79], [10.6, 0.97, 5.39], [0.46, 9.26, 1.16], [4.33, 3.19, 3.93], [4.3, 3.13, 8.94], [8.13, 2.82, 0.37], [1.27, 3.16, 3.77], [4.41, 0.35, 3.44], [8.61, 3.44, 7.03], [10.17, 3.96, 9.41], [5.06, 9.1, 9.95], [6.29, 6.9, 2.01], [6.08, 4.09, 7.16], [1.49, 5.76, 5.92], [2.65, 1.45, 5.43], [7.67, 7.82, 8.82], [2.4, 8.07, 9.12], [8.87, 7.14, 6.34], [7.21, 10.6, 9.96], [4.1, 10.04, 5.79], [7.29, 3.67, 3.06], [1.53, 5.23, 8.88], [2.01, 9.37, 3.58], [3.61, 6.86, 0.85], [7.29, 9.86, 4.55], [9.81, 4.87, 4.11], [10.11, 7.92, 9.62], [1.99, 6.16, 3.09], [1.71, 2.38, 10.07], [2.85, 0.57, 8.45], [9.27, 9.71, 7.26], [9.71, 1.42, 8.71], [4.88, 4.46, 1.65], [2.27, 4.41, 0.83], [9.92, 6.96, 2.21], [9.29, 0.42, 0.41], [3.43, 4.21, 6.75], [8.47, 8.64, 1.16], [5.6, 6.37, 10.03], [4.82, 1.88, 6.65], [8.28, 5.95, 0.45], [9.63, 2.33, 2.9]], "Si": [[4.61, 3.31, 7.4], [7.34, 3.62, 8.09]]}}, "density": {"method": "The volume that VASP's r²SCAN+rVV10 gave after the learned potential's quench.", "known_error": "It was 4% from the measured density (root mean square) in 45 oxide glasses and dense films.", "g_per_cm3": 3.82}, "thermal_conductivity": {"method": "Calculated by the harmonic theory of Allen and Feldman, in r²SCAN+rVV10 without spin, by our plane-wave PAW DFT code. That relaxed the cell's atoms again at its volume, to 0.003 eV/Å, and found its force constants by perturbation theory, at 500 eV and Γ. They were interpolated to 4×4×4 wavevectors, with the long-ranged forces of the Born charges. A mode's diffusivity sums its couplings to the others by the heat flux, and we gave that sum's delta function a Gaussian's standard deviation of 1.4 meV, which is four spacings of the lower half of the modes. The modes have Bose–Einstein statistics, and the structure is frozen at every temperature. Anharmonicity, the long free paths of sound waves, any electrons' heat and a film's interfaces are left out.", "known_error": "It usually reads low, and it failed its check on films. For about 55 bulk oxide glasses at room temperature, it gave a median 0.8 of the measured value, and 0.65 to 1.1 for eight in ten. About a quarter of those were measured as diffusivities, which we multiplied by our own heat capacities. For 19 oxide and nitride films the median was 0.8 too, but that range was 0.5 to 1.6, and it predicted the changes between one laboratory's films no better than assuming none. In–Zn and In–Ga–Zn oxides read 0.45 to 0.75, and no oxide of Hf or Zr could be checked. Other temperatures are nearly unchecked, and the cold values can be much lower still, as Si₃N₄'s was at 100 K.", "at_300_k_w_per_m_k": 1.09, "along_x_y_and_z_at_300_k_w_per_m_k": [1.15, 1.04, 1.08], "by_temperature_w_per_m_k": {"100 K": 0.438, "150 K": 0.673, "200 K": 0.854, "250 K": 0.988, "300 K": 1.09, "400 K": 1.22, "500 K": 1.29, "600 K": 1.33}}, "dielectric_response": {"method": "Perturbation theory in r²SCAN+rVV10 by our DFT code, on a shifted 2×2×2 mesh, with the ions' part from the harmonic modes at Γ. One soft mode can dominate that part in a cell.", "known_error": "These weren't themselves checked against measurements. In 356 oxide cells both constants were a median 2% above those of a method in VASP, whose static constant erred by about 25% against measured oxides. That one was 1.6 to 1.8 times too high for five of nine films with much La or Zr, and only 0.4 to 0.6 of the four highest measured constants, those of Nb₂O₅, SrTa₂O₆, LaLuO₃ and a bismuth borate.", "electronic_dielectric_constant": 3.03, "static_dielectric_constant": 10.4, "mean_born_charges_e": {"Al": 2.72, "La": 3.89, "O": -1.93, "Si": 3.19}}, "run_times": ["r²SCAN+rVV10 relaxation, perturbation theory with a field and Allen–Feldman sums in our DFT code (101 atoms): 372 s on 16 vCPUs (AMD EPYC)."]}